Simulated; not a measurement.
{"property": "core-level binding energies and their shifts (XPS)", "surface": "bare Ge(100), with buckled dimers (p(2×2))", "species": "Sn(NMe2)4 (tetrakis(dimethylamido)tin), after a reaction on the surface. It is split into C6H18N3Sn (bonded to the surface's Ge) and C2H6N (bonded to the surface's Ge). Within the adsorbate 1 Sn–N bond opened.", "structure_from": "r²SCAN+rVV10 in our DFT code relaxed it, after a search with a learned potential. That search was for the whole adsorbate and met this product on the way, so other products may lie lower, and the barrier to it wasn't calculated. In that functional it lies at -4.34 eV from the clean slab and the free adsorbate.", "series": ["Core levels of the products of the adsorption of the compounds M(NMe2)4 on bare Ge(100), with buckled dimers (p(2×2)), changing the central atom M", "Core levels of the products of the adsorption of Sn(NMe2)4 on the bare (100) faces of group IV, changing the crystal", "Core levels of the products of the adsorption of Sn(NMe2)4 on Ge(100), changing how the surface is ended"], "slab": "The slab was cut from the bulk crystal, with 7 atomic layers and an H-capped back. The lowest 2 layers and their H are held. Here its cell has 56 Ge, 40 H, Sn, 8 C and 4 N in all, on 1.28 nm², which makes 0.78 of the added species per nm². The p(2×2) buckling stands in for the real face's closely related c(4×2).", "definition": "A binding energy is the energy that takes one electron out of that atom's core shell, with the other electrons relaxed and the nuclei held, as in the main line of an X-ray photoelectron spectrum (XPS). It counts from the clean face's vacuum level, with the substrate's own lines held where they are on the clean face, as spectra are aligned in practice. A measured spectrum counts from the sample's Fermi level, and so lies several eV lower, so it's the distances between the lines here, the substrate's included, that compare with one. A shift is this line less the other, so that a positive one is a higher binding energy. Its initial-state part is the change in the depth of the shell's Kohn–Sham level without a hole, and its final-state part is the rest, which is negative where the hole is better screened. Satellites, multiplets and vibrations are left out.", "method": "Plane-wave PAW DFT in VASP 6.6.1, in r²SCAN, HSE06 and PBEsol, all on that one structure, with a cutoff of 450 eV, real-space projectors, Gaussian smearing of 0.05 eV, a shifted 2×2 mesh, and the Coulomb kernel cut off across the vacuum. The PAW files are Ge_d, H, Sn_d, C and N_GW. Each energy is the difference of two self-consistent total energies, with and without the hole (ΔSCF). The hole is spherical and has no spin, and the rest of the core is frozen. The runs have no spin. The electron leaves the slab. Our own classical correction turns the thin slab, with a hole in every cell, into a thick solid with one hole. It treats the hole as a charge in a layered dielectric (after Komsa and Pasquarello, Phys. Rev. Lett. 110, 095505, 2013), whose permittivity is the slab's own answer to a field in r²SCAN. With a hole the bands' fillings are held, with few or no empty bands, so VASP's warnings of too few bands and of their order are expected. The energy is minimised until a step gains under 3 meV, or for at most 16 steps (twice, if those still gain over 30), in PBEsol from the ground state's orbitals, and then in each other functional from the last one's. That aims at the state which grows out of the ground state, though where the hole pulls an empty level down, electrons can drift into it. Ge's 3d shell is in the valence, so a hole in its 3p shell stands in for one in 3d. HSE06 took one point of that mesh, plus r²SCAN's change from there to the whole mesh. Charges are Bader's, from critic2, and count the hole's own. They're only a rough guide to a shift, since a hole makes its atom's basin swell, and the border between two atoms of one element moves easily. So a species' gain of Bader electrons overstates what the hole draws from the slab, most of all where its atom is bonded to the surface. A bond here is a distance within about 0.4 Å of the sum of two covalent radii.", "scale": "The calculation gives only differences, so each functional is made to match one measured line of each element, which no shift depends on: Sn 3d5/2 at 484.9 eV from the Fermi level in white tin (as given by the X-Ray Data Booklet), with HSE06 made to match r²SCAN on SnMe4 gas instead; N 1s at 405.52 eV in NH3 gas (as given by Jana and Herbert, 2023); C 1s at 290.84 eV in CH4 gas (as given by Wang and Chong, 2025); Ge 3d5/2 at 36.85 eV in GeH4 gas (our estimate from the unresolved doublet's 36.9 eV in Perry and Jolly, 1973, on a later calibration). ", "known_errors": "Our lab check was on bare and ended faces of Si, Ge, diamond and SiC, small organic molecules on Si and Ge, and bare III–V faces. r²SCAN missed 31 measured shifts between two lines of one element in one sample by 0.12 eV on average, or 25% of their mean size (HSE06 by 0.12 eV and PBEsol by 0.14 eV), and by 0.6 at most, and had the right sign in 24 of the 25 of 0.2 eV or more. It missed 6 distances between lines of unlike elements by 0.17 eV on average, or 0.06% (HSE06 by 0.16 eV and PBEsol by 0.24 eV), and by 0.3 at most. In a change of those from one species or surface to another it missed by 0.23 eV, or 25% of the changes' mean size. That met our own marks. It had no case like this one, with such a species on this sort of substrate, so these values' errors may be larger. The scale of Sn is set in a metallic crystal, and carries over to other materials less well. On such scales r²SCAN's binding energies of gases were off from measurements by -0.1 to +0.1 eV for Sn, -1.2 to -0.3 eV for Ti, -1.1 to -0.3 eV for Cr, +0.3 to +0.4 eV for Fe and +0.2 to +0.9 eV for Co (at most 0.3%), and no other element was tested. A distance between such a line and another element's has that error too, and shifts between like compounds should be surer. On the molecules by which we chose the PAW files, r²SCAN's shifts differed on average from those of all-electron PySCF, whose whole core relaxes, by 0.03 eV for Sn (1%; 5 molecules; 0.17 eV in the final-state part alone), 0.04 eV for N (1%; 8 molecules; 0.02 eV in the final-state part alone), 0.05 eV for C (1%; 10 molecules; 0.03 eV in the final-state part alone) and 0.04 eV for Ge (1%; 5 molecules; 0.10 eV in the final-state part alone). In tests on a few insulators and semiconductors, a line moved by 0.03 eV on average and 0.16 at most with the holes twice as far apart, at the same coverage (21 holes, in PBEsol); by 0.03 eV on average and 0.10 at most with a thicker slab (9 holes, in PBEsol); by 0.01 eV on average and 0.08 at most with a finer k-mesh (15 holes, in PBEsol); by 0.03 eV on average and 0.13 at most with a cutoff of 600 eV and exact projectors (9 holes, in r²SCAN). No shift of a surface species from a free molecule was checked against measurements, and such a one also has the error of the face's vacuum level. The lines are for this coverage, and include the field of the species in the other cells. In three PBEsol tests outside metals, a quarter of the coverage moved a line by 0.14 to 0.37 eV, or 14 to 27% of the species' change to the vacuum level. A line also depends on its structure: bonds 0.02 Å shorter moved one molecule's Hf 4f by 0.22 eV.", "substrate": {"about": "Its own lines are of a hole on one atom near the clean slab's middle, which is only 4 Å under its outermost atoms, moved by their initial-state shifts to the mean of that element's atoms there.", "binding_energy_eV": {"Ge 3d5/2": {"r²SCAN": 33.8, "HSE06": 33.82, "PBEsol": 33.82}}, "standard_deviation_of_those_atoms'_levels_in_r²SCAN_eV": {"Ge": 0.07}, "electronic_permittivity_in_the_slab's_middle_in_r²SCAN": 16.0, "change_of_the_vacuum_level_from_the_clean_face's_in_r²SCAN_eV": -0.89}, "lines": [{"line": "Sn 3d5/2", "atom": "Sn1", "which_is": "Sn in C6H18N3Sn, bonded to 3 N", "atoms_like_it_with_itself": 1, "bond_lengths_ang": {"N": [2.07, 2.35, 2.41]}, "height_over_the_clean_face's_outermost_heavy_atom_ang": 2.3, "binding_energy_eV": {"r²SCAN": 490.92, "HSE06": 490.99, "PBEsol": 490.68}, "shifts": [{"from": "free Sn(NMe2)4's Sn bonded to 4 N", "eV": {"r²SCAN": -0.56, "HSE06": -0.59, "PBEsol": -0.65}, "initial-state_part_in_r²SCAN_eV": 0.95, "final-state_part_in_r²SCAN_eV": -1.51}], "in_r²SCAN": {"bader_charge_without_and_with_the_hole_e": [1.19, 1.5], "species'_gain_of_bader_electrons_with_the_hole": 0.29, "correction_for_the_hole's_images_already_included_eV": 2.82}}, {"line": "N 1s", "atom": "N2", "which_is": "N in C6H18N3Sn, bonded to 2 C and Sn, and to Ge of the surface", "atoms_like_it_with_itself": 2, "bond_lengths_ang": {"C": [1.47, 1.48], "Sn": [2.35], "surface Ge": [1.99]}, "height_over_the_clean_face's_outermost_heavy_atom_ang": 1.3, "binding_energy_eV": {"r²SCAN": 403.61, "HSE06": 403.63, "PBEsol": 403.68}, "shifts": [{"from": "free Sn(NMe2)4's N bonded to 2 C and Sn", "eV": {"r²SCAN": 0.23, "HSE06": 0.19, "PBEsol": 0.14}, "initial-state_part_in_r²SCAN_eV": 2.22, "final-state_part_in_r²SCAN_eV": -1.99}], "in_r²SCAN": {"bader_charge_without_and_with_the_hole_e": [-1.26, -1.21], "species'_gain_of_bader_electrons_with_the_hole": 0.32, "range_of_the_like_atoms'_initial-state_shifts_from_this_one_eV": [0.0, 0.16], "correction_for_the_hole's_images_already_included_eV": 2.68}}, {"line": "C 1s", "atom": "C3", "which_is": "C in C6H18N3Sn, bonded to 3 H and N", "atoms_like_it_with_itself": 6, "bond_lengths_ang": {"H": [1.09, 1.1, 1.1], "N": [1.48]}, "height_over_the_clean_face's_outermost_heavy_atom_ang": 2.2, "binding_energy_eV": {"r²SCAN": 290.41, "HSE06": 290.38, "PBEsol": 290.3}, "shifts": [{"from": "free Sn(NMe2)4's C bonded to 3 H and N", "eV": {"r²SCAN": -0.56, "HSE06": -0.6, "PBEsol": -0.64}, "initial-state_part_in_r²SCAN_eV": 1.24, "final-state_part_in_r²SCAN_eV": -1.8}], "in_r²SCAN": {"bader_charge_without_and_with_the_hole_e": [0.25, -0.82], "species'_gain_of_bader_electrons_with_the_hole": 0.22, "range_of_the_like_atoms'_initial-state_shifts_from_this_one_eV": [-0.36, 0.17], "correction_for_the_hole's_images_already_included_eV": 2.75}}, {"line": "N 1s", "atom": "N4", "which_is": "N in C2H6N, bonded to 2 C, and to Ge of the surface", "atoms_like_it_with_itself": 1, "bond_lengths_ang": {"C": [1.45, 1.45], "surface Ge": [1.87]}, "height_over_the_clean_face's_outermost_heavy_atom_ang": 1.4, "binding_energy_eV": {"r²SCAN": 402.65, "HSE06": 402.62, "PBEsol": 402.77}, "shifts": [{"from": "free Sn(NMe2)4's N bonded to 2 C and Sn", "eV": {"r²SCAN": -0.73, "HSE06": -0.82, "PBEsol": -0.78}, "initial-state_part_in_r²SCAN_eV": 1.0, "final-state_part_in_r²SCAN_eV": -1.73}], "in_r²SCAN": {"bader_charge_without_and_with_the_hole_e": [-1.28, -1.2], "species'_gain_of_bader_electrons_with_the_hole": 0.34, "correction_for_the_hole's_images_already_included_eV": 2.63}}, {"line": "N 1s", "atom": "N5", "which_is": "N in C6H18N3Sn, bonded to 2 C and Sn", "atoms_like_it_with_itself": 1, "bond_lengths_ang": {"C": [1.44, 1.45], "Sn": [2.07]}, "height_over_the_clean_face's_outermost_heavy_atom_ang": 4.0, "binding_energy_eV": {"r²SCAN": 402.63, "HSE06": 402.6, "PBEsol": 402.75}, "shifts": [{"from": "free Sn(NMe2)4's N bonded to 2 C and Sn", "eV": {"r²SCAN": -0.75, "HSE06": -0.84, "PBEsol": -0.8}, "initial-state_part_in_r²SCAN_eV": 0.59, "final-state_part_in_r²SCAN_eV": -1.34}], "in_r²SCAN": {"bader_charge_without_and_with_the_hole_e": [-1.32, -1.21], "species'_gain_of_bader_electrons_with_the_hole": 0.24, "correction_for_the_hole's_images_already_included_eV": 3.11}}, {"line": "C 1s", "atom": "C6", "which_is": "C in C2H6N, bonded to 3 H and N", "atoms_like_it_with_itself": 2, "bond_lengths_ang": {"H": [1.09, 1.1, 1.1], "N": [1.45]}, "height_over_the_clean_face's_outermost_heavy_atom_ang": 1.8, "binding_energy_eV": {"r²SCAN": 289.86, "HSE06": 289.83, "PBEsol": 289.79}, "shifts": [{"from": "free Sn(NMe2)4's C bonded to 3 H and N", "eV": {"r²SCAN": -1.11, "HSE06": -1.16, "PBEsol": -1.15}, "initial-state_part_in_r²SCAN_eV": 0.63, "final-state_part_in_r²SCAN_eV": -1.74}], "in_r²SCAN": {"bader_charge_without_and_with_the_hole_e": [0.29, -0.77], "species'_gain_of_bader_electrons_with_the_hole": 0.22, "range_of_the_like_atoms'_initial-state_shifts_from_this_one_eV": [0.0, 0.22], "correction_for_the_hole's_images_already_included_eV": 2.68}}, {"line": "Ge 3d5/2", "atom": "Ge7", "which_is": "surface Ge bonded to 3 Ge, and to N of the species", "atoms_like_it_with_itself": 3, "bond_lengths_ang": {"Ge": [2.47, 2.48, 2.55], "species N": [1.87]}, "height_over_the_clean_face's_outermost_heavy_atom_ang": -0.4, "binding_energy_eV": {"r²SCAN": 34.13, "HSE06": 34.19, "PBEsol": 34.11}, "shifts": [{"from": "the substrate's own line", "eV": {"r²SCAN": 0.33, "HSE06": 0.37, "PBEsol": 0.29}, "initial-state_part_in_r²SCAN_eV": 0.14, "final-state_part_in_r²SCAN_eV": 0.19}], "in_r²SCAN": {"bader_charge_without_and_with_the_hole_e": [0.53, 0.29], "range_of_the_like_atoms'_initial-state_shifts_from_this_one_eV": [-0.04, 0.24], "correction_for_the_hole's_images_already_included_eV": 2.46}}], "agreement_of_the_functionals": {"shifts_whose_sign_they_agree_on": 7, "shifts_whose_sign_they_disagree_on": 0, "their_mean_span": "0.08 eV, or 14% of the shifts' mean size"}, "clean_face's_top_atoms'_binding_energies_in_r²SCAN_eV": ["Ge bonded to 3 Ge, 0.0 Å deep: 33.29", "Ge bonded to 4 Ge, 1.6 Å deep: 33.65", "Ge bonded to 3 Ge, 0.8 Å deep: 33.86"], "structure": {"about": "In Å, with z along the outward normal. The atoms with lines are numbered, and the rest of the species and the slab's nearest atoms follow.", "cell_ang": [[11.313, 0.0, 0.0], [0.0, 11.313, 0.0], [0.0, 0.0, 26.0]], "atoms": ["Sn1 0.00 0.00 0.00", "N2 0.50 2.06 -1.01", "C3 1.55 2.57 -0.11", "N4 0.61 -3.37 -0.92", "N5 -0.90 0.80 1.68", "C6 2.01 -3.39 -0.55", "Ge7 0.19 -3.03 -2.72", "C -0.11 -4.42 -0.25", "H 2.51 -4.34 -0.80", "H 2.10 -3.25 0.54", "H 2.56 -2.57 -1.02", "H -1.17 -4.43 -0.53", "H -0.05 -4.28 0.84", "H 0.30 -5.42 -0.47", "C -1.86 1.86 1.86", "C -0.53 0.20 2.95", "H -2.16 2.29 0.91", "H -1.45 2.68 2.48", "H -2.77 1.50 2.37", "H -1.40 -0.24 3.47", "H 0.20 -0.61 2.80", "H -0.08 0.93 3.63", "C -3.17 0.48 -1.16", "N -2.10 -0.53 -1.04", "C -2.57 -1.62 -0.17", "H -3.41 0.89 -0.18", "H -2.86 1.29 -1.83", "H -4.08 0.03 -1.58", "H -2.84 -1.22 0.81", "H -1.79 -2.36 -0.05", "H -3.46 -2.11 -0.60", "C -0.52 3.11 -1.18", "H 2.36 1.83 -0.02", "H 1.13 2.76 0.88", "H 1.98 3.50 -0.50", "H -1.35 2.74 -1.77", "H -0.09 3.97 -1.71", "H -0.88 3.46 -0.21", "Ge -1.59 -1.20 -2.82", "Ge 1.26 1.57 -2.78", "Ge 2.03 -1.86 -3.90", "Ge -0.97 -4.87 -3.89", "Ge -8.28 -11.52 -2.28", "Ge -2.72 -5.84 -2.35", "Ge -7.44 -6.72 -2.35", "Ge -0.69 0.73 -4.03", "Ge 2.15 3.60 -3.89", "Ge -3.58 -2.06 -3.99", "Ge -3.64 -7.55 -3.94", "Ge -4.41 -4.19 -3.15", "Ge -6.65 -10.55 -3.93", "Ge -5.77 -8.42 -3.17"]}, "run_times": ["the ground state of a slab in VASP, in PBEsol and then r²SCAN, with its answer to a field (109 atoms): 1,841 s on 16 vCPUs (AMD EPYC).", "the ground state of a slab in VASP, in PBEsol and then r²SCAN and then HSE06 (109 atoms): 2,440 s on 16 vCPUs (Intel Xeon).", "a core hole of a slab in VASP, in PBEsol and then r²SCAN, 7 runs (109 atoms): 505 to 765 s each on 16 vCPUs (AMD EPYC, Intel Xeon).", "a core hole of a slab in VASP, in PBEsol and then r²SCAN and then HSE06, 7 runs (109 atoms): 1,995 to 3,103 s each on 16 vCPUs (AMD EPYC, Intel Xeon)."]}